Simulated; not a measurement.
{"formula": "Sc2MgCo2", "space_group": "P4/m", "property": "electric field gradients and quadrupole couplings", "method": {"name": "r²SCAN", "program": "dft", "known_error": "In our tests on 74 crystals, none a known magnet or with a U, 83 quadrupole couplings lay typically 10% from the measured ones, but small ones can be far off, and in four salts with nearly degenerate d orbitals Fe's Mössbauer splittings were mostly 1.6 to 3 times too large."}, "notes": ["The gradients are for atoms at rest. Vzz is the tensor's principal value of largest size. A coupling is the size of eQVzz/h, for the isotope's tabulated quadrupole moment Q (Stone, IAEA, INDC(NDS)-0833, 2021). A site's number counts its element's sites in the structure's order.", "The gradients are those of the magnetic state, whose order, uneven filling of the orbitals or slight distortion can give a site a gradient or an asymmetry that the structure's symmetry forbids. Where it makes a site's atoms differ, the largest is given. An NQR line leaves out the hyperfine field of that order, which would split it.", "The remaining notes are on the crystal's structure and ground state.", "r²SCAN puts the magnetic metals Cr, Fe and Co too low in energy beside many of their compounds, so one that has been made can seem unstable, most of all where that element is among its competing phases.", "r²SCAN can give a metal moments that are too large, or that the real one lacks, and can choose the wrong order."], "caution": "Some of these results are doubtful; see the notes after them.", "values": {"sites": {"Sc": {"Vzz_1e21_V_per_m2": 2.62, "asymmetry": 0.4, "Vzz_axis": "at right angles to c", "isotope": "45Sc", "quadrupole_coupling_size_MHz": 13.9, "highest_NQR_line_MHz": 2.93}, "Mg1": {"Vzz_1e21_V_per_m2": 2.11, "asymmetry": 0.0, "isotope": "25Mg", "quadrupole_coupling_size_MHz": 10.2, "highest_NQR_line_MHz": 3.05}, "Mg2": {"Vzz_1e21_V_per_m2": 2.53, "asymmetry": 0.0, "isotope": "25Mg", "quadrupole_coupling_size_MHz": 12.2, "highest_NQR_line_MHz": 3.65}, "Co": {"Vzz_1e21_V_per_m2": -2.36, "asymmetry": 0.25, "isotope": "59Co", "quadrupole_coupling_size_MHz": 23.9, "highest_NQR_line_MHz": 5.1}}}, "structure": {"cell": {"a": 7.209, "c": 3.342}, "sites": [["Sc", "4j", 0.1437, 0.3364, 0], ["Mg", "1b", 0, 0, 0.5], ["Mg", "1d", 0.5, 0.5, 0.5], ["Co", "4k", 0.1554, 0.6223, 0.5]], "relaxed_in": "r²SCAN", "starting_structure": "a calculated one from the Alexandria database"}, "ground_state": {"method": "r²SCAN", "program": "dft", "energy_above_hull_meV_per_atom": 125, "magnetic_order": "ferromagnetic"}, "notes_on_the_results": {"notes": ["At Mg1, Mg2 and Co, a coarser mesh of k-points may change the gradient by up to a quarter, or by 0.04 × 10²¹ V/m² where it is small.", "The remaining notes are on the crystal's structure and ground state.", "The crystal's relaxation began in space group P4/mbm with 10 atoms in the primitive cell, and didn't keep that symmetry."]}, "run_times": {"this_property": ["r²SCAN single point with electric field gradients, 2 runs (20 atoms, spin-polarised): 86 s (256 k-points) and 2.8 min (550 k-points) on 16 vCPUs (Intel Xeon)."]}}